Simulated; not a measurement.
{"title": "Co-reactant's ligand exchange, on α-cristobalite SiO₂(101) with 4.9 single silanols per nm²: first SiHCl₃ binds at O–H and loses Cl as HCl; and in this step NH₃ replaces the grafted group's Cl with NH₂, releasing HCl", "sort": "co-reactant's ligand exchange", "process": "Steps of this sort occur in a co-reactant's half-cycle of atomic layer deposition. These molecules and this surface are one of many combinations that were calculated for comparison, and need not be a working process.", "equation": "O–SiHCl₂* + NH₃ → O–SiHCl(NH₂)* + HCl", "notation": "A star marks what is bound to the surface. The atoms before a grafted atom count the surface's hydrogens that its ligands have taken, and it may be bonded to more.", "surface": "α-cristobalite SiO₂(101) with 4.9 single silanols per nm², carrying the product of O–H* + SiHCl₃ → O–SiHCl₂* + HCl. Its Si atom is bonded to one O of the face's own", "molecules": ["SiHCl₃, trichlorosilane (TCS)", "NH₃, ammonia", "HCl, hydrogen chloride"], "series": [{"series": "on several surfaces: first SiHCl₃ binds at X–H and loses Cl as HCl; and in this step NH₃ replaces the grafted group's Cl with NH₂, releasing HCl", "what_changes": "the surface", "here": "α-cristobalite SiO₂(101) with 4.9 single silanols per nm²"}, {"series": "on α-cristobalite SiO₂(101) with 4.9 single silanols per nm²: first SiHL₃ binds at O–H and loses L as HL; and in this step NH₃ replaces the grafted group's L with NH₂, releasing HL", "what_changes": "the ligand L", "here": "Cl"}, {"series": "on α-cristobalite SiO₂(101) with 4.9 single silanols per nm²: first a precursor of Si binds at O–H and loses Cl as HCl; and in this step NH₃ replaces the grafted group's Cl with NH₂, releasing HCl", "what_changes": "the rest of the precursor", "here": "SiHCl₃"}, {"series": "on α-cristobalite SiO₂(101) with 4.9 single silanols per nm²: first SiHCl₃ binds at O–H and loses Cl as HCl; and in this step NH₃ replaces the grafted group's L with NH₂, releasing HL", "what_changes": "which ligand L reacts", "here": "Cl"}, {"series": "on α-cristobalite SiO₂(101) with 4.9 single silanols per nm²: first SiHCl₃ binds at O–H and loses Cl as HCl; and in this step HY replaces the grafted group's Cl with Y, releasing HCl", "what_changes": "the molecule HY", "here": "NH₃"}], "method": {"slab": "The slab was cut from the bulk crystal, with two sheets of tetrahedra. Its lowest layers are held at the bulk's places, and their cut bonds are capped with H. Its top was annealed with the learned potential PET-MAD-S 1.6, and r²SCAN+rVV10 then chose among several forms. The cell has r²SCAN+rVV10's own lattice constants. For this record DFT relaxed all but the 40 held atoms of the slab's 115 (Si₃₃H₁₆O₆₄Cl₂), in a periodic cell of 12.86 by 12.86 Å at 99° (1.63 nm²) that is 27.5 Å high.", "dft": "Plane-wave PAW DFT in our DFT code, with a cutoff of 540 eV (around which the plane waves fade out), the Γ point alone, Gaussian smearing of 0.01 eV and a dipole correction. Each gas is one molecule in a box, at the same cutoff. Structures were converged on r²SCAN+rVV10's own forces, to 0.03 eV/Å unless a doubt says otherwise, by our optimiser, in which a learned potential only chooses the next point. Each energy is then a single point with a search for lower electronic states, magnetic ones included. The values in HSE06-D3(BJ), rev-vdW-DF2, RPBE and ωB97M-V are such single points on r²SCAN+rVV10's structures, and not those methods' own minima or saddles. RPBE has no dispersion term, so can put a state that dispersion binds, as it does a large adsorbed molecule, far too high.", "search": "Paths were searched with the potential PET-MAD (PET-MAD-S 1.6, learned from r²SCAN without spin), with D3(BJ) added. From 6 choices of reacting atoms it relaxed 196 poses with the bonds half made, tried to climb from 35 of them to saddles, and drove the bonds from 20 other starts, and found 25 paths, repeats included. The choices were of these sorts: at the grafted Si, with the molecule's hydrogen going straight to the Cl; at the grafted Si, with the molecule's proton passed on by an OH bonded to one Si. A second learned potential made 172 further searches for saddles and relaxed 200 poses of the adsorbed gas. The path that is given began as the second potential's proposal. 8 of the lowest paths were then tried in DFT. The record gives one that runs downhill from the gas if there is one, and otherwise the lowest, preferring those without side reactions. Each saddle has a negative curvature in DFT, and was followed down on both sides. A lower path, or another reaction altogether, may exist. Any barrier between the gas and the path's start wasn't searched for in DFT.", "clusters": "A value “on a cluster” is the slab's in ωB97M-V, plus the named method's less ωB97M-V's on H9Cl2NO2Si2, which is cut from each structure around the reacting atoms, with H on its 4 cut bonds. A gas is its own cluster. Those runs are our DFT code's, all-electron and scalar-relativistic, with the functionals in x2c-TZVPPall with added diffuse functions, and with no counterpoise correction. CCSD(T) is on restricted Hartree–Fock orbitals, with a frozen core and frozen natural orbitals, in x2c-TZVPPall, and MP2 adds the step to x2c-QZVPPall with diffuse functions, without extrapolating. Whatever the cluster leaves out, such as most of a molecule's binding by dispersion, stays the hybrid's. As a test of the cut, the change from r²SCAN+rVV10 to ωB97M-V in the barrier differs by 0.02 eV between cluster and slab, or 5% of that value.", "zero_point_terms": "They are harmonic, from the vibrations of 12 atoms at and around the reacting bonds, with all the others held. Each is for r²SCAN+rVV10's own states, and needn't suit a method whose value is between others.", "warnings": "The optimiser's points go through the program's interface for dynamics, which can warn of a trajectory's energy whenever the search jumps to an unrelated structure. A real change of electronic state at a given structure shows against its single point, and is then listed as a doubt."}, "known_errors": ["This sort of step missed our check against measurements. Against 4 measured apparent activation energies, of silanes with silica's OH and of water with Al–CH₃, with zero-point terms added, r²SCAN+rVV10 was off by 0.27 eV on average (31% of their mean size), and too low in 2. On the same structures the error was 0.26 eV (30%) in HSE06-D3(BJ), 0.28 eV (33%) in rev-vdW-DF2, 0.48 eV (56%) in RPBE. Of 5 differences over 0.3 eV between those cases, r²SCAN+rVV10 had the right sign in 3, and was off by 0.45 eV (55%) on average. One reference was measured in supercritical CO₂, and one is our slope through two measured rates. No barrier of a metal precursor, or on a nitride, was checked. As a rough test of energies, one molecule's ligand exchanges in r²SCAN+rVV10 released this share of a whole cycle's measured heat, which includes the film's condensation: 72% for Al₂O₃.", "In 97 random steps of this kind, searched with one potential, a second search with twice the tries found a path more than 0.1 eV lower, or one with no barrier, in 16, where barriers averaged 0.9 eV. Three slower ones hadn't ended, and neither search can find a mechanism that wasn't among its routes.", "On our structures, mostly of non-metals, VASP's single points repeated 133 of r²SCAN+rVV10's barriers to 0.008 eV on average (1% of their mean size), and 159 reaction energies to 0.012 eV (1%). A finer k-mesh moved such values by under 0.01 eV on average (under 1%), and by 0.17 eV at most.", "Energies are electronic ones, extrapolated to no smearing, with no zero-point, thermal or entropy terms and no spin–orbit coupling. They hold for this slab and coverage, and the slab's size wasn't varied for this case."], "reacting_bonds": {"site_and_mechanism": "at the grafted Si, with the molecule's proton passed on by an OH bonded to one Si", "bonds_to_form": ["Si112–N116", "H117–O97", "H101–Cl115"], "bonds_to_break": ["N116–H117", "O97–H101", "Si112–Cl115"]}, "outcome": "Three saddles were found on the path. The path's largest rise is from intermediate 1 to the products apart.", "values": [{"quantity": "barrier", "definition": "The energy of saddle 2 less that of intermediate 1. It's the path's largest rise from a minimum to a later saddle. In CCSD(T) on a cluster, HSE06-D3(BJ), RPBE and ωB97M-V, another of the path's saddles or minima gives a larger value, which is the one given.", "eV": {"r²SCAN+rVV10": 0.49, "CCSD(T) on a cluster": 0.64, "HSE06-D3(BJ)": 0.53, "rev-vdW-DF2": 0.43, "RPBE": 0.67, "ωB97M-V": 0.67}, "agreement": "The slab's 4 methods with dispersion span 0.24 eV, or 49% of r²SCAN+rVV10's value.", "zero_point_term_to_add_eV": {"r²SCAN+rVV10": 0.0}}, {"quantity": "saddle's energy from the gas", "definition": "The energy of saddle 2 less that of the reactants apart. It's negative where the saddle lies below the gas's level. In CCSD(T) on a cluster, HSE06-D3(BJ), RPBE and ωB97M-V, another of the path's saddles or minima gives a larger value, which is the one given.", "eV": {"r²SCAN+rVV10": -0.26, "CCSD(T) on a cluster": 0.02, "HSE06-D3(BJ)": -0.2, "rev-vdW-DF2": -0.21, "RPBE": 0.36, "ωB97M-V": 0.0}, "agreement": "The slab's 4 methods with dispersion span 0.26 eV, or 100% of r²SCAN+rVV10's value. RPBE, without dispersion, has the opposite sign to r²SCAN+rVV10.", "zero_point_term_to_add_eV": {"r²SCAN+rVV10": 0.15}}, {"quantity": "reverse barrier", "definition": "The energy of saddle 1 less that of intermediate 1. It's the largest such rise on the way back from the path's end. In RPBE, another of the path's saddles or minima gives a larger value, which is the one given.", "eV": {"r²SCAN+rVV10": 0.35, "CCSD(T) on a cluster": 0.27, "HSE06-D3(BJ)": 0.36, "rev-vdW-DF2": 0.32, "RPBE": 0.21, "ωB97M-V": 0.29}, "agreement": "The slab's 4 methods with dispersion span 0.07 eV, or 20% of r²SCAN+rVV10's value.", "zero_point_term_to_add_eV": {"r²SCAN+rVV10": -0.08}}, {"quantity": "largest rise", "definition": "Each method's own largest rise from one state to a later one, between the reactants and the products, among the states that it calculated. In r²SCAN+rVV10 it's from intermediate 1 to the products apart.", "eV": {"r²SCAN+rVV10": 0.93, "CCSD(T) on a cluster": 0.79, "HSE06-D3(BJ)": 0.91, "rev-vdW-DF2": 0.81, "RPBE": 0.67, "ωB97M-V": 0.86}, "agreement": "The slab's 4 methods with dispersion span 0.12 eV, or 13% of r²SCAN+rVV10's value.", "zero_point_term_to_add_eV": {"r²SCAN+rVV10": -0.22}}, {"quantity": "adsorption energy", "definition": "The energy of intermediate 1 less that of the reactants apart. It's negative where the gas binds. In that state Si112–N116 formed already, though none of the step's bonds has parted. Only places near the reacting sites were searched.", "eV": {"r²SCAN+rVV10": -0.75, "CCSD(T) on a cluster": -0.62, "HSE06-D3(BJ)": -0.72, "rev-vdW-DF2": -0.64, "RPBE": -0.11, "ωB97M-V": -0.67}, "agreement": "The slab's 4 methods with dispersion agree on the sign, and span 0.11 eV, or 15% of r²SCAN+rVV10's value. RPBE, without dispersion, has the same sign as r²SCAN+rVV10.", "zero_point_term_to_add_eV": {"r²SCAN+rVV10": 0.15}}, {"quantity": "reaction energy", "definition": "The energy of the products apart less that of the reactants apart. It's negative where the step releases energy. The surface after was relaxed from this path's end, and may not be in its lowest form.", "eV": {"r²SCAN+rVV10": 0.18, "CCSD(T) on a cluster": 0.18, "HSE06-D3(BJ)": 0.19, "rev-vdW-DF2": 0.17, "RPBE": 0.27, "ωB97M-V": 0.19}, "agreement": "The slab's 4 methods with dispersion agree on the sign, and span 0.02 eV, or 11% of r²SCAN+rVV10's value. RPBE, without dispersion, has the same sign as r²SCAN+rVV10.", "zero_point_term_to_add_eV": {"r²SCAN+rVV10": -0.06}}, {"quantity": "reaction energy to the lowest product found", "definition": "The same equation's energy, to the lowest product of a separate search over sites and conformers, which a learned potential proposed and DFT relaxed. No path to that product was calculated. This case's series take this value. Its route or site, before it relaxed: at the grafted Si, with the molecule's hydrogen going straight to the Cl. In it Si112 is bonded to H113, O105, N116 and Cl114; N116 is bonded to H119, H118 and Si112.", "eV": {"r²SCAN+rVV10": 0.04, "HSE06-D3(BJ)": 0.06, "rev-vdW-DF2": 0.03, "RPBE": 0.17, "ωB97M-V": 0.05}, "agreement": "The slab's 4 methods with dispersion agree on the sign, and span 0.03 eV. RPBE, without dispersion, has the same sign as r²SCAN+rVV10."}, {"quantity": "reaction energy before anything leaves", "definition": "The energy of the path's end less that of the reactants apart.", "eV": {"r²SCAN+rVV10": -0.35, "CCSD(T) on a cluster": -0.25, "HSE06-D3(BJ)": -0.33, "rev-vdW-DF2": -0.33, "RPBE": 0.15, "ωB97M-V": -0.24}, "agreement": "The slab's 4 methods with dispersion agree on the sign, and span 0.11 eV, or 31% of r²SCAN+rVV10's value. RPBE, without dispersion, has the opposite sign to r²SCAN+rVV10.", "zero_point_term_to_add_eV": {"r²SCAN+rVV10": 0.0}}, {"quantity": "desorption energy of what leaves", "definition": "The energy of the products apart less that of the path's end. It includes the surface's relaxation afterwards, and no barrier to it was searched for.", "eV": {"r²SCAN+rVV10": 0.53, "CCSD(T) on a cluster": 0.43, "HSE06-D3(BJ)": 0.52, "rev-vdW-DF2": 0.5, "RPBE": 0.12, "ωB97M-V": 0.43}, "agreement": "The slab's 4 methods with dispersion agree on the sign, and span 0.10 eV, or 19% of r²SCAN+rVV10's value. RPBE, without dispersion, has the same sign as r²SCAN+rVV10.", "zero_point_term_to_add_eV": {"r²SCAN+rVV10": -0.06}}], "rate_constants": {"about": "log₁₀ of rates in s⁻¹ over one saddle at one site, by harmonic transition-state theory. Each takes its method's energies, and r²SCAN+rVV10's quantum vibrations of the atoms that the zero-point terms cover, with those under 50 cm⁻¹ raised to that. The spread is that of the methods with dispersion. It isn't the whole error, since tunnelling, other paths, anharmonic motion and the other atoms' entropy are left out. None is given where a barrier is too low for the theory, or from a molecule that the method binds by under 3kT. They haven't been checked against measurements, and aren't rates of growth or etching.", "tables": [{"of": "From the gas over saddle 2. It's for a free site and an ideal gas at 1 Torr, and holds while adsorbed molecules mostly desorb again. None is given where they would mostly fill the site. In CCSD(T) on a cluster, HSE06-D3(BJ), RPBE and ωB97M-V another saddle or minimum gives a larger rise, so there the step is probably slower. The products lie above this saddle, so the whole step can be far slower.", "rates": [{"celsius": 100, "log10_per_second": {"r²SCAN+rVV10": 2.9, "CCSD(T) on a cluster": 0.8, "HSE06-D3(BJ)": 2.6, "rev-vdW-DF2": 2.2, "RPBE": -3.9, "ωB97M-V": 1.6}, "spread_in_decades": 2.1}, {"celsius": 200, "log10_per_second": {"r²SCAN+rVV10": 2.4, "CCSD(T) on a cluster": 0.8, "HSE06-D3(BJ)": 2.2, "rev-vdW-DF2": 1.9, "RPBE": -2.9, "ωB97M-V": 1.4}, "spread_in_decades": 1.6}, {"celsius": 300, "log10_per_second": {"r²SCAN+rVV10": 2.2, "CCSD(T) on a cluster": 0.8, "HSE06-D3(BJ)": 2.0, "rev-vdW-DF2": 1.7, "RPBE": -2.3, "ωB97M-V": 1.3}, "spread_in_decades": 1.4}, {"celsius": 400, "log10_per_second": {"r²SCAN+rVV10": 2.0, "CCSD(T) on a cluster": 0.8, "HSE06-D3(BJ)": 1.8, "rev-vdW-DF2": 1.6, "RPBE": -1.8, "ωB97M-V": 1.3}, "spread_in_decades": 1.2}]}, {"of": "From intermediate 1 over saddle 2. The molecule can desorb instead, so this doesn't rank gases by how readily they react. In CCSD(T) on a cluster, HSE06-D3(BJ), RPBE and ωB97M-V another saddle or minimum gives a larger rise, so there the step is probably slower. The products lie above this saddle, so the whole step can be far slower.", "rates": [{"celsius": 100, "log10_per_second": {"r²SCAN+rVV10": 5.7, "CCSD(T) on a cluster": 5.4, "HSE06-D3(BJ)": 5.8, "rev-vdW-DF2": 6.5, "RPBE": null, "ωB97M-V": 5.5}, "spread_in_decades": 1.1}, {"celsius": 200, "log10_per_second": {"r²SCAN+rVV10": 7.1, "CCSD(T) on a cluster": 6.8, "HSE06-D3(BJ)": 7.1, "rev-vdW-DF2": 7.7, "RPBE": null, "ωB97M-V": 6.9}, "spread_in_decades": 0.9}, {"celsius": 300, "log10_per_second": {"r²SCAN+rVV10": 7.9, "CCSD(T) on a cluster": 7.8, "HSE06-D3(BJ)": 8.0, "rev-vdW-DF2": 8.5, "RPBE": null, "ωB97M-V": 7.8}, "spread_in_decades": 0.7}, {"celsius": 400, "log10_per_second": {"r²SCAN+rVV10": 8.6, "CCSD(T) on a cluster": 8.4, "HSE06-D3(BJ)": 8.6, "rev-vdW-DF2": 9.0, "RPBE": null, "ωB97M-V": 8.5}, "spread_in_decades": 0.6}]}, {"of": "Backwards from intermediate 1 over saddle 1. The molecule can desorb instead, so this doesn't rank gases by how readily they react. In RPBE another saddle or minimum gives a larger rise, so there the step is probably slower.", "rates": [{"celsius": 100, "log10_per_second": {"r²SCAN+rVV10": 9.6, "CCSD(T) on a cluster": 10.8, "HSE06-D3(BJ)": 9.6, "rev-vdW-DF2": 10.1, "RPBE": null, "ωB97M-V": 10.5}, "spread_in_decades": 1.2}, {"celsius": 200, "log10_per_second": {"r²SCAN+rVV10": 10.6, "CCSD(T) on a cluster": 11.5, "HSE06-D3(BJ)": 10.5, "rev-vdW-DF2": 10.9, "RPBE": null, "ωB97M-V": 11.2}, "spread_in_decades": 1.0}, {"celsius": 300, "log10_per_second": {"r²SCAN+rVV10": 11.2, "CCSD(T) on a cluster": 11.9, "HSE06-D3(BJ)": 11.1, "rev-vdW-DF2": 11.5, "RPBE": null, "ωB97M-V": 11.7}, "spread_in_decades": 0.8}, {"celsius": 400, "log10_per_second": {"r²SCAN+rVV10": 11.6, "CCSD(T) on a cluster": null, "HSE06-D3(BJ)": 11.6, "rev-vdW-DF2": 11.9, "RPBE": null, "ωB97M-V": 12.1}}]}]}, "states": {"about": "All of these are r²SCAN+rVV10's, unless a key names another method. An atom's number is its place in the cell, and a bonded neighbour is any atom within about 1.3 times the sum of the covalent radii, which at a saddle can be a mere contact. Energies count from the surface before the step, with any arriving gas far away. An imaginary wavenumber is from DFT's curvature along a direction that the optimiser's model gave, so its size is a lower limit. Stiff vibrations are the harmonic ones above 1300 cm⁻¹, of the atoms around the reacting bonds alone. A slab's gap and edges are those of the whole thin slab at its k-points, surface states and underside included, so they aren't the material's own. Where a molecule has no bound empty level, its LUMO is a state of its box. The dipole is the whole cell's, and is positive where its positive end is on top.", "in_order": [{"state": "the surface before the step", "is": "a minimum", "lengths_Å": {"H101–Cl115": 3.9, "O97–H101": 0.97, "Si112–Cl115": 2.04}, "stiff_vibrations_per_cm": [2314, 3766], "bonded_neighbours_Å": {"O97": "H101 0.97, Si73 1.62", "H101": "O97 0.97", "Si112": "H113 1.46, O105 1.60, Cl115 2.04, Cl114 2.05", "Cl115": "Si112 2.04"}, "bader_charges_e": {"O97": -1.45, "H101": 0.62, "Si112": 3.07, "Cl115": -0.77}, "gap_eV": {"r²SCAN+rVV10": 6.72, "HSE06-D3(BJ)": 7.81}, "band_edges_from_the_vacuum_eV": {"r²SCAN+rVV10": {"highest_filled": -8.09, "lowest_empty": -1.38}, "HSE06-D3(BJ)": {"highest_filled": -9.0, "lowest_empty": -1.19}}, "dipole_e_Å": 0.06}, {"state": "the arriving gas", "is": "a molecule of NH₃", "lengths_Å": {"N116–H117": 1.01}, "stiff_vibrations_per_cm": [1670, 1671, 3475, 3592, 3594], "bonded_neighbours_Å": {"N116": "H119 1.01, H117 1.01, H118 1.01", "H117": "N116 1.01"}, "bader_charges_e": {"N116": -1.05, "H117": 0.35}, "homo_lumo_gap_eV": {"r²SCAN+rVV10": 6.23, "HSE06-D3(BJ)": 6.76}}, {"state": "the path's start", "is": "a minimum", "energy_eV": -0.58, "lengths_Å": {"Si112–N116": 5.19, "H117–O97": 3.18, "H101–Cl115": 3.67, "N116–H117": 1.01, "O97–H101": 1.01, "Si112–Cl115": 2.04}, "stiff_vibrations_per_cm": [1656, 1679, 2311, 2883, 3463, 3572, 3599], "bonded_neighbours_Å": {"O97": "H101 1.01, Si73 1.60", "H101": "O97 1.01", "Si112": "H113 1.46, O105 1.59, Cl115 2.04, Cl114 2.05", "Cl115": "Si112 2.04", "N116": "H119 1.01, H118 1.01, H117 1.01", "H117": "N116 1.01"}, "bader_charges_e": {"O97": -1.52, "H101": 0.65, "Si112": 3.07, "Cl115": -0.77, "N116": -1.09, "H117": 0.39, "sum over the atoms from the gas": 0.07}, "gap_eV": {"r²SCAN+rVV10": 6.15, "HSE06-D3(BJ)": 7.09}, "dipole_e_Å": 0.38}, {"state": "saddle 1", "is": "a saddle", "energy_eV": -0.39, "lengths_Å": {"Si112–N116": 2.97, "H117–O97": 2.5, "H101–Cl115": 3.26, "N116–H117": 1.01, "O97–H101": 0.96, "Si112–Cl115": 2.05}, "angles_deg": {"H117–N116–Si112": 116, "Cl115–Si112–N116": 78, "N116–H117–O97": 102, "H101–O97–H117": 63, "O97–H101–Cl115": 125, "Si112–Cl115–H101": 75}, "imaginary_wavenumber_per_cm": 44, "stiff_vibrations_per_cm": [1664, 1684, 2346, 3434, 3540, 3576, 3794], "bonded_neighbours_Å": {"O97": "H101 0.96, Si73 1.62", "H101": "O97 0.96", "Si112": "H113 1.46, O105 1.61, Cl115 2.05, Cl114 2.07", "Cl115": "Si112 2.05", "N116": "H119 1.01, H117 1.01, H118 1.02", "H117": "N116 1.01"}, "bader_charges_e": {"O97": -1.46, "H101": 0.63, "Si112": 3.07, "Cl115": -0.78, "N116": -1.1, "H117": 0.37}, "gap_eV": {"r²SCAN+rVV10": 5.73, "HSE06-D3(BJ)": 6.71}, "dipole_e_Å": 0.18}, {"state": "intermediate 1", "is": "a minimum", "energy_eV": -0.75, "lengths_Å": {"Si112–N116": 1.99, "H117–O97": 1.96, "H101–Cl115": 2.41, "N116–H117": 1.03, "O97–H101": 0.97, "Si112–Cl115": 2.09}, "stiff_vibrations_per_cm": [1359, 1641, 1669, 2261, 3320, 3489, 3552, 3743], "bonded_neighbours_Å": {"O97": "H101 0.97, Si73 1.63", "H101": "O97 0.97", "Si112": "H113 1.47, O105 1.62, N116 1.99, Cl115 2.09, Cl114 2.25", "Cl115": "Si112 2.09", "N116": "H119 1.02, H118 1.02, H117 1.03, Si112 1.99", "H117": "N116 1.03"}, "bader_charges_e": {"O97": -1.46, "H101": 0.62, "Si112": 3.08, "Cl115": -0.78, "N116": -1.25, "H117": 0.48}, "gap_eV": {"r²SCAN+rVV10": 6.17, "HSE06-D3(BJ)": 6.98}, "dipole_e_Å": 0.14}, {"state": "saddle 2", "is": "a saddle", "energy_eV": -0.26, "lengths_Å": {"Si112–N116": 1.94, "H117–O97": 1.83, "H101–Cl115": 2.21, "N116–H117": 1.03, "O97–H101": 0.98, "Si112–Cl115": 2.33}, "angles_deg": {"H117–N116–Si112": 111, "Cl115–Si112–N116": 81, "N116–H117–O97": 162, "H101–O97–H117": 86, "O97–H101–Cl115": 146, "Si112–Cl115–H101": 96}, "imaginary_wavenumber_per_cm": 55, "stiff_vibrations_per_cm": [1394, 1636, 1656, 2158, 3192, 3462, 3534, 3536], "bonded_neighbours_Å": {"O97": "H101 0.98, Si73 1.63", "H101": "O97 0.98", "Si112": "H113 1.49, O105 1.62, N116 1.94, Cl114 2.09, Cl115 2.33", "Cl115": "Si112 2.33", "N116": "H119 1.02, H118 1.02, H117 1.03, Si112 1.94", "H117": "N116 1.03"}, "bader_charges_e": {"O97": -1.47, "H101": 0.63, "Si112": 3.07, "Cl115": -0.75, "N116": -1.32, "H117": 0.5}, "gap_eV": {"r²SCAN+rVV10": 5.69, "HSE06-D3(BJ)": 6.49}, "dipole_e_Å": -0.01}, {"state": "intermediate 2", "is": "a minimum", "energy_eV": -0.6, "lengths_Å": {"Si112–N116": 1.8, "H117–O97": 1.93, "H101–Cl115": 2.06, "N116–H117": 1.03, "O97–H101": 0.99, "Si112–Cl115": 3.88}}, {"state": "saddle 3", "is": "a saddle", "energy_eV": -0.27, "lengths_Å": {"Si112–N116": 1.76, "H117–O97": 1.16, "H101–Cl115": 1.5, "N116–H117": 1.33, "O97–H101": 1.26, "Si112–Cl115": 4.02}, "angles_deg": {"H117–N116–Si112": 116, "Cl115–Si112–N116": 60, "N116–H117–O97": 169, "H101–O97–H117": 95, "O97–H101–Cl115": 168, "Si112–Cl115–H101": 66}, "imaginary_wavenumber_per_cm": 795, "stiff_vibrations_per_cm": [1325, 1384, 1586, 1655, 2288, 3353, 3517], "bonded_neighbours_Å": {"O97": "H117 1.16, Si73 1.62", "H101": "Cl115 1.50", "Si112": "H113 1.47, O105 1.61, N116 1.76, Cl114 2.03", "Cl115": "H101 1.50", "N116": "H119 1.02, H118 1.02, H117 1.33, Si112 1.76", "H117": "O97 1.16, N116 1.33"}, "bader_charges_e": {"O97": -1.47, "H101": 0.53, "Si112": 3.11, "Cl115": -0.63, "N116": -1.54, "H117": 0.61}, "gap_eV": {"r²SCAN+rVV10": 5.71, "HSE06-D3(BJ)": 6.56}, "dipole_e_Å": -0.1}, {"state": "the path's end", "is": "a minimum", "energy_eV": -0.35, "lengths_Å": {"Si112–N116": 1.73, "H117–O97": 1.01, "H101–Cl115": 1.34, "N116–H117": 1.68, "O97–H101": 1.63, "Si112–Cl115": 4.18}, "stiff_vibrations_per_cm": [1592, 2180, 2277, 2840, 3421, 3565], "bonded_neighbours_Å": {"O97": "H117 1.01, Si73 1.62", "H101": "Cl115 1.34", "Si112": "H113 1.47, O105 1.62, N116 1.73, Cl114 2.04", "Cl115": "H101 1.34", "N116": "H119 1.01, H118 1.02, Si112 1.73", "H117": "O97 1.01"}, "bader_charges_e": {"O97": -1.49, "H101": 0.43, "Si112": 3.12, "Cl115": -0.46, "N116": -1.59, "H117": 0.64}, "gap_eV": {"r²SCAN+rVV10": 6.23, "HSE06-D3(BJ)": 7.14}, "dipole_e_Å": -0.09}, {"state": "the surface after the step", "is": "a minimum", "lengths_Å": {"Si112–N116": 1.71, "H117–O97": 0.98, "N116–H117": 1.8}, "stiff_vibrations_per_cm": [1583, 2275, 3310, 3493, 3590], "bonded_neighbours_Å": {"O97": "H117 0.98, Si73 1.60", "Si112": "H113 1.47, O105 1.60, N116 1.71, Cl114 2.06", "N116": "H119 1.01, H118 1.02, Si112 1.71", "H117": "O97 0.98"}, "bader_charges_e": {"O97": -1.51, "Si112": 3.12, "N116": -1.59, "H117": 0.64}, "gap_eV": {"r²SCAN+rVV10": 6.31, "HSE06-D3(BJ)": 7.22}, "band_edges_from_the_vacuum_eV": {"r²SCAN+rVV10": {"highest_filled": -7.55, "lowest_empty": -1.24}, "HSE06-D3(BJ)": {"highest_filled": -8.29, "lowest_empty": -1.07}}, "dipole_e_Å": 0.21}, {"state": "the leaving gas", "is": "a molecule of HCl", "lengths_Å": {"H101–Cl115": 1.28}, "stiff_vibrations_per_cm": [2969], "bonded_neighbours_Å": {"H101": "Cl115 1.28", "Cl115": "H101 1.28"}, "bader_charges_e": {"H101": 0.29, "Cl115": -0.29}, "homo_lumo_gap_eV": {"r²SCAN+rVV10": 7.77, "HSE06-D3(BJ)": 8.29}}]}, "structures": {"about": "Positions in Å of the reacting groups and the atoms that hold them, with the vacuum along +z. The slab is periodic in its plane, so two bonded atoms may be printed a cell apart. The minima and saddles are r²SCAN+rVV10's.", "the path's start": "Si73 4.90 7.43 12.41; O97 4.94 8.06 13.87; H101 5.46 7.59 14.60; O105 4.94 11.62 14.23; Si112 4.49 11.67 15.76; H113 5.63 11.63 16.67; Cl114 3.43 13.39 16.12; Cl115 3.28 10.08 16.20; N116 6.48 6.88 15.72; H117 6.91 6.04 15.34; H118 7.22 7.57 15.80; H119 6.14 6.66 16.64", "saddle 1": "Si73 4.90 7.43 12.39; O97 5.00 7.96 13.92; H101 5.05 8.90 14.14; O105 4.94 11.57 14.21; Si112 4.56 11.80 15.75; H113 5.68 11.95 16.68; Cl114 3.56 13.61 15.87; Cl115 3.22 10.38 16.39; N116 6.30 9.41 16.06; H117 5.82 8.53 16.21; H118 7.11 9.18 15.48; H119 6.66 9.71 16.96", "saddle 2": "Si73 4.88 7.42 12.36; O97 4.96 7.98 13.88; H101 4.18 8.41 14.28; O105 4.92 11.54 14.17; Si112 5.17 11.28 15.74; H113 6.44 12.00 16.04; Cl114 4.07 12.49 17.04; Cl115 3.41 9.75 15.86; N116 6.20 9.64 15.82; H117 5.94 8.99 15.06; H118 7.20 9.81 15.74; H119 6.03 9.13 16.69", "saddle 3": "Si73 4.84 7.45 12.39; O97 4.78 8.10 13.88; H101 3.75 8.40 14.54; O105 5.02 11.58 14.21; Si112 6.04 11.16 15.39; H113 7.37 11.74 15.18; Cl114 5.27 11.77 17.17; Cl115 2.73 8.88 15.53; N116 6.19 9.40 15.45; H117 5.51 8.73 14.52; H118 7.15 9.08 15.32; H119 5.83 9.01 16.32", "the path's end": "Si73 4.84 7.43 12.40; O97 4.72 8.02 13.90; H101 3.44 8.44 14.80; O105 5.01 11.59 14.22; Si112 6.01 11.21 15.45; H113 7.30 11.88 15.27; Cl114 5.12 11.84 17.17; Cl115 2.55 8.87 15.71; N116 6.21 9.49 15.55; H117 5.39 8.59 14.41; H118 7.15 9.15 15.36; H119 5.87 9.07 16.41"}, "run_times": ["search for the lowest product with the learned potential PET-MAD and D3(BJ), 2 runs (117 to 119 atoms): 503 to 661 s each on 16 vCPUs (AMD EPYC).", "first guesses at the step's saddles with the learned potential PET-MAD and D3(BJ), 2 runs (117 to 119 atoms): 252 to 496 s each on 16 vCPUs (AMD EPYC, Intel Xeon).", "relaxations with a learned potential, and not DFT, 3 runs (115 to 119 atoms): 33 to 39 s each on one shared H100.", "checks of the proposed structures with the learned potential PET-MAD and D3(BJ), 3 runs (117 to 119 atoms): 28 to 340 s each on 8 vCPUs (AMD EPYC, Intel Xeon).", "r²SCAN+rVV10 relaxation in our DFT code, with the learned potential PET-MAD choosing the steps, 15 runs (112 to 119 atoms): 25 to 132 s each on 16 vCPUs (AMD EPYC, Intel Xeon).", "r²SCAN+rVV10 single point in our DFT code, with a search for lower electronic states, 22 runs (112 to 119 atoms): 40 to 164 s each on 16 vCPUs (AMD EPYC, AMD EPYC 9R45, Intel Xeon, Intel Xeon 6975P-C, Intel Xeon Platinum 8259CL).", "r²SCAN+rVV10 relaxation of a molecule in our DFT code, with the learned potential PET-MAD choosing the steps, 3 runs (2 to 5 atoms): 14 to 34 s each on 8 vCPUs (AMD EPYC).", "r²SCAN+rVV10 single point of a molecule in our DFT code, with a search for lower electronic states, 3 runs (2 to 5 atoms): 18 to 41 s each on 8 vCPUs (AMD EPYC, Intel Xeon).", "search for the step's paths with the learned potential PET-MAD and D3(BJ) (119 atoms): 4,359 s on 16 vCPUs (Intel Xeon).", "searches for saddles and their ends with a learned potential, and not DFT, 3 runs (119 atoms): 35 to 486 s each on one shared H100.", "turning groups about their bonds, with no energies: 2 s on 4 vCPUs (AMD EPYC).", "r²SCAN+rVV10 search for saddles and their ends in our DFT code, with the learned potential PET-MAD choosing the steps (119 atoms): 1,867 s on 16 vCPUs (AMD EPYC).", "rev-vdW-DF2 single point in our DFT code, with a search for lower electronic states, 2 runs (115 to 117 atoms): 42 to 214 s each on 16 vCPUs (AMD EPYC, Intel Xeon).", "RPBE single point in our DFT code, with a search for lower electronic states, 2 runs (115 to 117 atoms): 25 to 26 s each on 16 vCPUs (AMD EPYC).", "HSE06-D3(BJ) single point in our DFT code, with a search for lower electronic states, 2 runs (115 to 117 atoms): 14 to 21 s each on one H100.", "ωB97M-V single point in our DFT code, with a search for lower electronic states, 2 runs (115 to 117 atoms): 27 to 34 s each on one H100.", "rev-vdW-DF2 single point of a molecule in our DFT code, with a search for lower electronic states, 2 runs (2 to 4 atoms): 10 to 14 s each on 8 vCPUs (AMD EPYC, Intel Xeon).", "RPBE single point of a molecule in our DFT code, with a search for lower electronic states, 2 runs (2 to 4 atoms): 6 to 7 s each on 8 vCPUs (AMD EPYC, Intel Xeon).", "HSE06-D3(BJ) single point of a molecule in our DFT code, with a search for lower electronic states, 2 runs (2 to 4 atoms): 11 to 14 s each on 8 vCPUs (AMD EPYC, Intel Xeon).", "ωB97M-V single point of a molecule in our DFT code, with a search for lower electronic states, 2 runs (2 to 4 atoms): 31 to 36 s each on 8 vCPUs (AMD EPYC, Intel Xeon).", "rev-vdW-DF2 single points on 7 structures in our DFT code, with a search for lower electronic states (119 atoms): 299 s on 16 vCPUs (AMD EPYC).", "RPBE single points on 7 structures in our DFT code, with a search for lower electronic states (119 atoms): 278 s on 16 vCPUs (Intel Xeon).", "HSE06-D3(BJ) single points on 7 structures in our DFT code, with a search for lower electronic states (119 atoms): 95 s on one H100.", "ωB97M-V single points on 7 structures in our DFT code, with a search for lower electronic states (119 atoms): 209 s on one H100.", "r²SCAN+rVV10 force constants by finite differences in our DFT code, 8 runs (115 to 119 atoms): 392 to 2,744 s each on 16 vCPUs (AMD EPYC, Intel Xeon).", "r²SCAN+rVV10 force constants by finite differences in our DFT code, 2 runs (2 to 4 atoms): 33 to 44 s each on 8 vCPUs (AMD EPYC, Intel Xeon).", "single points of a molecule or a capped cluster in HSE06-D3(BJ), ωB97M-V, r²SCAN+rVV10, in a triple-zeta basis, in our DFT code, 10 runs (2 to 16 atoms): 3 to 11 s each on 8 vCPUs (AMD EPYC, Intel Xeon).", "CCSD(T) of a molecule or a capped cluster in a triple-zeta basis, with MP2 in a quadruple-zeta one, in our DFT code, 8 runs (12 to 16 atoms): 25 to 212 s each on 16 vCPUs (AMD EPYC, Intel Xeon, Intel Xeon 6975P-C).", "CCSD(T) of a molecule or a capped cluster in a triple-zeta basis, with MP2 in a quadruple-zeta one, in our DFT code, 2 runs (2 to 4 atoms): 4 to 6 s each on 8 vCPUs (AMD EPYC, Intel Xeon)."]}